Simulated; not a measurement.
{"formula": "Sr2FeRh2", "space_group": "C2/c", "property": "relaxed structure and formation energy", "method": {"name": "r²SCAN", "program": "dft", "known_error": "On magnetic metals in our tests, it missed measured formation enthalpies by 0.08 eV per atom and volumes by 2% on average. Its competing phases and elements may have used any of our builds. Put on one zero, their energies agreed within 0.13 meV per atom in nine of ten, but about one magnetic run in fifty ended in another state."}, "notes": ["A learned potential took the relaxation's first steps, and DFT finished it. No distortion of lower symmetry was looked for, except any that an order of spins or orbitals brings, so the crystal may be unstable against one.", "The hull is built from a list of measured and predicted phases of these elements, in the same method. Most of those were relaxed by a learned potential and then loosely by DFT, which in a few left the potential's cell as it was.", "In our tests the cohesive energies of 22 transition metals missed by 0.4 eV per atom on average, and a compound carries its elements' errors in proportion.", "The states at the Fermi level are averaged over about 0.1 eV.", "Our list of phases has no other structure of this formula, so none was compared.", "r²SCAN puts the magnetic metals Cr, Fe and Co too low in energy beside many of their compounds, so one that has been made can seem unstable, most of all where that element is among its competing phases. In our tests, the formation energies of CoSb, Co₂P, Zr₂Co, HfCo₂, FeGe, FeSi and Cr₃Si lay about 0.1 to 0.2 eV per atom above measured ones, but those of Pt's alloys with Cr or Fe (CrPt₃, FePt, FePt₃ and Fe₃Pt) lay about as far below.", "r²SCAN can give a metal moments that are too large, or that the real one lacks, and can choose the wrong order."], "caution": "Some of these results are doubtful; see the notes after them.", "structure": {"cell": {"a": 10.143, "b": 6.059, "c": 7.604, "beta": 101.57}, "sites": [["Sr", "8f", 0.1498, 0.1254, 0.1451], ["Fe", "4e", 0, 0.5737, 0.25], ["Rh", "8f", 0.1272, 0.3627, 0.5053]], "relaxed_in": "r²SCAN", "before_relaxation": {"source": "a calculated one from the Alexandria database", "space_group": "C2/c", "cell": {"a": 10.15, "b": 6.024, "c": 7.732, "beta": 101.68}, "sites": [["Sr", "8f", 0.1501, 0.1259, 0.1465], ["Fe", "4e", 0, 0.58, 0.25], ["Rh", "8f", 0.1264, 0.3637, 0.5051]]}}, "values": {"formation_energy_eV_per_atom": -0.163, "energy_above_hull_meV_per_atom": 57, "cohesive_energy_eV_per_atom": 3.99, "band_gap_eV": 0.0, "states_at_fermi_level_per_eV_per_atom": 0.46, "unenhanced_sommerfeld_coefficient_mJ_per_K2_per_mol_of_atoms": 1.08, "density_g_per_cm3": 6.34, "volume_Å3_per_atom": 22.89, "magnetic_order": "antiferromagnetic", "kind_of_order_is_decided_in_this_method": true, "net_moment_μB_per_formula_unit": 0.0, "dimensions_of_bonding": 3, "is_polar": false, "nearest_neighbours_Å": {"Fe–Rh": 2.46, "Sr–Rh": 3.13}, "neighbours": {"Sr": "6 Rh at 3.13 to 3.27 Å, 4 Fe at 3.29 to 3.82 Å and 5 Sr (1 at 3.62, 2 at 3.70 and 2 at 3.81 Å)", "Fe": "4 Rh (2 at 2.46 and 2 at 2.50 Å) and 8 Sr at 3.29 to 3.82 Å", "Rh": "2 Fe at 2.46 and 2.50 Å (104° apart), 2 Rh at 2.86 and 3.06 Å and 6 Sr at 3.13 to 3.27 Å"}, "shortest_distances_of_other_pairs_Å": {"Fe–Fe": 3.91}, "lowest_mixture_of_other_formulas": [{"formula": "Sr5Rh2", "space_group": "C2/c", "share_of_atoms": 0.455, "formation_energy_eV_per_atom": -0.195, "structure_is_from": "Alexandria"}, {"formula": "Fe5Rh3", "space_group": "Cmmm", "share_of_atoms": 0.32, "formation_energy_eV_per_atom": -0.212, "structure_is_from": "Alexandria"}, {"formula": "SrRh2", "space_group": "Fd-3m", "share_of_atoms": 0.225, "formation_energy_eV_per_atom": -0.278, "structure_is_from": "the Materials Project"}], "energy_above_that_mixture_meV_per_atom": 57}, "notes_on_the_results": {"notes": ["The formation energy is relative to fcc Sr (ferromagnetic in r²SCAN, unlike the real metal; the moments lower that metal by about 8 meV per Sr atom), ferromagnetic bcc Fe and fcc Rh.", "In its magnetic order, a distortion strains the crystal by up to 0.5% and shifts atoms by up to 0.03 Å, which is averaged out in the structure that is given."]}, "run_times": {"relaxation_and_ground_state": ["The learned potential PET-OMat, first guess at the structure, which DFT may not use (10 atoms): 9 s on 4 vCPUs (AMD EPYC).", "r²SCAN single point, 2 runs (10 atoms): 13 s (192 k-points, light settings) and 15 s (48 k-points, spin-polarised) on 4 vCPUs (AMD EPYC).", "r²SCAN single point, 20 runs (spin-polarised): from 10 s (10 atoms, 192 k-points, light settings) to 72 s (20 atoms, 240 k-points) on 16 vCPUs (AMD EPYC), summing to 10 min.", "r²SCAN relaxation, 3 runs (spin-polarised): from 23 s (10 atoms, 192 k-points, 5 steps) to 64 s (20 atoms, 100 k-points, 6 steps) on 16 vCPUs (AMD EPYC), summing to 1.9 min.", "r²SCAN single point with band energies (20 atoms, 240 k-points, bands at 296 k-points, spin-polarised): 4.0 min on 16 vCPUs (AMD EPYC).", "Together these used 4.3 vCPU-hours."]}}